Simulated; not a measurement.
{"property": "core-level binding energies and their shifts (XPS)", "surface": "bare C54-TiSi₂(001)", "species": "B2H6 (diborane), after a reaction on the surface. 1 of its B is bonded to 1 Ti of the surface; 1 of its B is bonded to 1 Si and 1 Ti of the surface; 3 of its H are each bonded to 1 Ti of the surface. It has rearranged. Within the adsorbate 1 B–H bond opened.", "structure_from": "r²SCAN+rVV10 in our DFT code relaxed it, after a search with a learned potential. That search was for the whole adsorbate and met this product on the way, so other products may lie lower, and the barrier to it wasn't calculated. In that functional it lies at -1.41 eV from the clean slab and the free adsorbate.", "series": ["Core levels of the products of the adsorption of B2H6 on bare silicides and aluminides, changing the compound"], "slab": "The slab was cut from the bulk crystal, with 4 atomic layers. The lowest 2 are held at the bulk's places. Here its cell has 32 Ti, 64 Si, 2 B and 6 H in all, on 1.57 nm², which makes 0.64 of the added species per nm². This four-layer slab takes a slight (2×1) distortion, which is calculated and not a measured one. The clean face is metastable, as a rearranged form of a slab of 96 atoms lies about 1.1 eV lower in r²SCAN+rVV10.", "definition": "A binding energy is the energy that takes one electron out of that atom's core shell, with the other electrons relaxed and the nuclei held, as in the main line of an X-ray photoelectron spectrum (XPS). It counts from the Fermi level. For a shift from a gas, the clean face's work function is added. A shift is this line less the other, so that a positive one is a higher binding energy. Its initial-state part is the change in the depth of the shell's Kohn–Sham level without a hole, and its final-state part is the rest, which is negative where the hole is better screened. Satellites, multiplets and vibrations are left out.", "method": "Plane-wave PAW DFT in VASP 6.6.1, in r²SCAN, RPBE and PBEsol, all on that one structure, with a cutoff of 450 eV, real-space projectors, Gaussian smearing of 0.15 eV, a Γ-centred 3×3 mesh, and the Coulomb kernel cut off across the vacuum. The PAW files are Ti_sv, Si_GW, B and H. Each energy is the difference of two self-consistent total energies, with and without the hole (ΔSCF). The hole is spherical and has no spin, and the rest of the core is frozen. The runs have no spin. The electron goes to the Fermi level. Our own classical correction, for a charge and its mirror image with the calculated dipole, takes out the repulsion of the hole's periodic images. Charges are Bader's, from critic2, and count the hole's own. They're only a rough guide to a shift, since a hole makes its atom's basin swell, and the border between two atoms of one element moves easily. So a species' gain of Bader electrons overstates what the hole draws from the slab, most of all where its atom is bonded to the surface. A bond here is a distance within about 0.4 Å of the sum of two covalent radii.", "scale": "The calculation gives only differences, so each functional is made to match one measured line of each element, which no shift depends on: B 1s at 199.98 eV in BCl3 gas (as given by Beach, 1985); Ti 2p3/2 at 453.8 eV from the Fermi level in titanium (as given by the X-Ray Data Booklet); Si 2p3/2 at 107.1 eV in SiH4 gas (our estimate from the 107.3 eV that Ozaki et al., 2016 give for Si 2p, which we take for the doublet's centre).", "known_errors": "Our lab check was on faces of metals, clean and with atoms or small molecules. r²SCAN missed 19 measured shifts of the substrate's own top atoms by 0.07 eV on average, or 20% of their mean size (RPBE by 0.06 eV and PBEsol by 0.06 eV), and by 0.1 at most, and had the right sign in 15 of the 15 of 0.2 eV or more. It missed 34 binding energies by 0.20 eV on average, or 0.05% (RPBE by 0.26 eV and PBEsol by 0.27 eV), and by 0.7 at most. In a change of those from one species or surface to another it missed by 0.29 eV, or 23% of the changes' mean size. That met our own marks. It had no case like this one, with such a species on this sort of substrate, so these values' errors may be larger. The scale of Ti is set in a metallic crystal, and carries over to other materials less well. On such scales r²SCAN's binding energies of gases were off from measurements by -0.1 to +0.1 eV for Sn, -1.2 to -0.3 eV for Ti, -1.1 to -0.3 eV for Cr, +0.3 to +0.4 eV for Fe and +0.2 to +0.9 eV for Co (at most 0.3%), and no other element was tested. A distance between such a line and another element's has that error too, and shifts between like compounds should be surer. On the molecules by which we chose the PAW files, r²SCAN's shifts differed on average from those of all-electron PySCF, whose whole core relaxes, by 0.10 eV for B (3%; 5 molecules; 0.12 eV in the final-state part alone), 0.09 eV for Ti (3%; 3 molecules; 0.10 eV in the final-state part alone) and 0.18 eV for Si (7%; 6 molecules; 0.11 eV in the final-state part alone). In tests on Al, Cu or Ru, a line moved by 0.02 eV on average and 0.07 at most with the holes twice as far apart, at the same coverage (6 holes, in PBEsol); by 0.01 eV on average and 0.02 at most with a finer k-mesh (6 holes, in PBEsol); by 0.04 eV on average and 0.14 at most with a cutoff of 600 eV and exact projectors (6 holes, in r²SCAN). At the top of a tall species the holes' distance moved one by 0.11 eV. No thicker slab of a metal was tested. No shift of a surface species from a free molecule was checked against measurements, and such a one also has the error of the face's vacuum level. The lines are for this coverage, and include the field of the species in the other cells. In three PBEsol tests outside metals, a quarter of the coverage moved a line by 0.14 to 0.37 eV, or 14 to 27% of the species' change to the vacuum level. A line also depends on its structure: bonds 0.02 Å shorter moved one molecule's Hf 4f by 0.22 eV.", "substrate": {"about": "Its own lines are of a hole in a supercell of 108 atoms of the bulk crystal, at the slab's calculated lattice. The scales' crystals have lattices of their own, so even a pure metal's line can differ a little from the one that sets its scale.", "binding_energy_eV": {"Ti 2p3/2": {"r²SCAN": 453.35, "RPBE": 453.39, "PBEsol": 453.36}, "Si 2p3/2": {"r²SCAN": 98.97, "RPBE": 99.08, "PBEsol": 99.16}}, "clean_face's_work_function_eV": {"r²SCAN": 3.76, "RPBE": 3.66, "PBEsol": 3.84}, "work_function_with_the_species_in_r²SCAN_eV": 4.08}, "lines": [{"line": "B 1s", "atom": "B1", "which_is": "B in B2H6, bonded to 3 H, and to Si and Ti of the surface", "atoms_like_it_with_itself": 1, "bond_lengths_ang": {"H": [1.2, 1.25, 1.33], "surface Si": [2.05], "surface Ti": [2.71]}, "height_over_the_clean_face's_outermost_heavy_atom_ang": 1.9, "binding_energy_eV": {"r²SCAN": 188.79, "RPBE": 189.17, "PBEsol": 189.09}, "shifts": [{"from": "free B2H6's B bonded to 4 H and B", "eV": {"r²SCAN": -4.25, "RPBE": -4.27, "PBEsol": -4.08}, "initial-state_part_in_r²SCAN_eV": -0.65, "final-state_part_in_r²SCAN_eV": -3.6}], "in_r²SCAN": {"bader_charge_without_and_with_the_hole_e": [0.78, -0.57], "species'_gain_of_bader_electrons_with_the_hole": 0.75, "correction_for_the_hole's_images_already_included_eV": -0.01}}, {"line": "B 1s", "atom": "B2", "which_is": "B in B2H6, bonded to 4 H, and to Ti of the surface", "atoms_like_it_with_itself": 1, "bond_lengths_ang": {"H": [1.19, 1.22, 1.23, 1.32], "surface Ti": [2.49]}, "height_over_the_clean_face's_outermost_heavy_atom_ang": 2.5, "binding_energy_eV": {"r²SCAN": 189.05, "RPBE": 189.37, "PBEsol": 189.23}, "shifts": [{"from": "free B2H6's B bonded to 4 H and B", "eV": {"r²SCAN": -3.99, "RPBE": -4.07, "PBEsol": -3.93}, "initial-state_part_in_r²SCAN_eV": -0.83, "final-state_part_in_r²SCAN_eV": -3.16}], "in_r²SCAN": {"bader_charge_without_and_with_the_hole_e": [1.72, -0.14], "species'_gain_of_bader_electrons_with_the_hole": 0.54, "correction_for_the_hole's_images_already_included_eV": -0.02}}, {"line": "Ti 2p3/2", "atom": "Ti3", "which_is": "surface Ti bonded to 2 H and 8 Si, and to B of the species", "atoms_like_it_with_itself": 1, "bond_lengths_ang": {"H": [2.08, 2.12], "Si": "2.64 to 2.87", "species B": [2.49]}, "height_over_the_clean_face's_outermost_heavy_atom_ang": 0.1, "binding_energy_eV": {"r²SCAN": 454.13, "RPBE": 454.11, "PBEsol": 454.08}, "shifts": [{"from": "the substrate's own line", "eV": {"r²SCAN": 0.78, "RPBE": 0.72, "PBEsol": 0.72}, "initial-state_part_in_r²SCAN_eV": 1.13, "final-state_part_in_r²SCAN_eV": -0.35}], "in_r²SCAN": {"bader_charge_without_and_with_the_hole_e": [1.33, 0.93], "correction_for_the_hole's_images_already_included_eV": 0.0}}, {"line": "Si 2p3/2", "atom": "Si4", "which_is": "surface Si bonded to 2 Si and 4 Ti, and to B of the species", "atoms_like_it_with_itself": 1, "bond_lengths_ang": {"Si": [2.55, 2.56], "Ti": [2.66, 2.66, 2.69, 2.87], "species B": [2.05]}, "height_over_the_clean_face's_outermost_heavy_atom_ang": 0.1, "binding_energy_eV": {"r²SCAN": 98.99, "RPBE": 99.09, "PBEsol": 99.19}, "shifts": [{"from": "the substrate's own line", "eV": {"r²SCAN": 0.02, "RPBE": 0.02, "PBEsol": 0.03}, "initial-state_part_in_r²SCAN_eV": 0.04, "final-state_part_in_r²SCAN_eV": -0.02}], "in_r²SCAN": {"bader_charge_without_and_with_the_hole_e": [-0.02, -0.99], "correction_for_the_hole's_images_already_included_eV": 0.0}}, {"line": "Ti 2p3/2", "atom": "Ti5", "which_is": "surface Ti bonded to H and 8 Si, and to B of the species", "atoms_like_it_with_itself": 1, "bond_lengths_ang": {"H": [2.08], "Si": "2.59 to 2.83", "species B": [2.71]}, "height_over_the_clean_face's_outermost_heavy_atom_ang": 0.0, "binding_energy_eV": {"r²SCAN": 453.95, "RPBE": 453.94, "PBEsol": 453.9}, "shifts": [{"from": "the substrate's own line", "eV": {"r²SCAN": 0.6, "RPBE": 0.55, "PBEsol": 0.54}, "initial-state_part_in_r²SCAN_eV": 0.94, "final-state_part_in_r²SCAN_eV": -0.34}], "in_r²SCAN": {"bader_charge_without_and_with_the_hole_e": [1.29, 0.89], "correction_for_the_hole's_images_already_included_eV": 0.0}}], "agreement_of_the_functionals": {"shifts_whose_sign_they_agree_on": 4, "shifts_whose_sign_they_disagree_on": 0, "other_shifts_within_0.1_eV_of_zero_in_one_or_more": 1, "their_mean_span": "0.09 eV, or 5% of the shifts' mean size"}, "clean_face's_top_atoms'_binding_energies_in_r²SCAN_eV": ["Si bonded to 2 Si and 4 Ti, 0.1 Å deep: 99.04", "Ti bonded to 8 Si, 0.1 Å deep: 453.74", "Ti bonded to 10 Si, 2.2 Å deep: 453.35", "Ti bonded to 10 Si, 2.1 Å deep: 453.68", "Si bonded to 2 Si and 5 Ti, 2.2 Å deep: 99.11"], "structure": {"about": "In Å, with z along the outward normal. The atoms with lines are numbered, and the rest of the species and the slab's nearest atoms follow.", "cell_ang": [[12.547, 0.0, 0.0], [-1.763, 12.492, 0.0], [0.0, 0.0, 21.0]], "atoms": ["B1 0.00 0.00 0.00", "B2 1.64 1.44 0.55", "Ti3 2.39 1.75 -1.80", "Si4 0.67 -0.54 -1.86", "Ti5 -1.94 0.13 -1.89", "H 2.43 0.67 0.03", "H 1.60 2.52 -0.04", "H 1.85 1.58 1.72", "H 0.21 -0.87 0.80", "H 0.35 1.14 0.57", "H -1.21 0.33 0.05", "Si 3.20 -0.78 -2.02", "Si 1.07 -1.69 -4.11", "Si -1.54 -1.20 -4.07", "Si -2.86 2.56 -2.01", "Si -2.48 1.41 -4.11", "Si 1.96 3.03 -4.06", "Si -1.05 -2.56 -1.95", "Ti 0.21 0.91 -4.04", "Ti 1.62 -3.02 -2.01", "Si 4.20 3.72 -1.95", "Si 2.92 0.44 -4.10", "Si -3.82 -1.84 -1.93", "Si 1.53 4.44 -1.96", "Si 5.11 1.23 -1.96", "Si -4.69 0.55 -1.94", "Si -0.32 2.44 -2.11", "Ti -4.28 -0.65 -4.15", "Ti 4.70 2.49 -4.14"]}, "run_times": ["the ground state of a slab in VASP, in PBEsol and then RPBE and then r²SCAN (104 atoms): 6,750 s on 16 vCPUs (Intel Xeon).", "a core hole of a slab in VASP, in PBEsol and then RPBE and then r²SCAN, 5 runs (104 atoms): 2,352 to 4,982 s each on 16 vCPUs (AMD EPYC, Intel Xeon)."]}